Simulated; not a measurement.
{"formula": "LiSr2CoN2", "space_group": "P4_2/mnm", "property": "effective masses", "method": {"name": "r²SCAN without spin–orbit coupling or phonons, as the bare bands' conductivity masses, averaged over each edge's carriers at 300 K", "program": "The DFT code and BoltzTraP2 26.3.1", "known_error": "We have no test on magnets or on bands as narrow as its holes', whose masses depend strongly on the functional, and whose real carriers often hop as small polarons."}, "notes": ["A carrier's mass is the harmonic mean over directions.", "The distance to the next band is the least at one k-point, among the states within 0.1 eV of the edge.", "A density-of-states mass is that of one band with both spins which would hold as many carriers.", "The moments are held in their order, which a real crystal may have lost at 300 K. Another order, even of nearly the same energy, can halve or double a heavy mass.", "The remaining notes are on the crystal's structure and ground state.", "r²SCAN can choose the wrong magnetic order, or give one to a crystal that really has none."], "caution": "Some of these results are doubtful; see the notes after them.", "structure": {"cell": {"a": 5.381, "c": 7.329}, "sites": [["Li", "2a", 0, 0, 0], ["Sr", "4d", 0, 0.5, 0.25], ["Co", "2b", 0, 0, 0.5], ["N", "4f", 0.2644, 0.2644, 0]], "relaxed_in": "r²SCAN", "starting_structure": "a calculated one from the Materials Project"}, "values": {"electron_mass_mₑ": 0.75, "electron_masses_by_direction_mₑ": {"in the ab plane": 0.94, "along c": 0.54}, "electron_density_of_states_mass_mₑ": 0.49, "effective_density_of_conduction_states_at_300_K_per_cm3": 8.7e+18, "conduction_bottom_at": "Γ", "distance_to_the_next_conduction_band_of_its_spin_eV": 0.5, "distance_to_the_conduction_bottom_of_the_other_spin_eV": 0.12, "hole_mass_mₑ": 7.5, "hole_masses_by_direction_mₑ": {"in the ab plane": 5.7, "along c": 20}, "hole_density_of_states_mass_mₑ": 7.5, "effective_density_of_valence_states_at_300_K_per_cm3": 5.2e+20, "valence_top_at": "M", "distance_to_the_next_valence_band_of_its_spin_eV": 0.0, "distance_to_the_valence_top_of_the_other_spin_eV": 0.15}, "ground_state": {"method": "r²SCAN", "program": "dft", "energy_above_hull_meV_per_atom": 0, "magnetic_order": "ferromagnetic"}, "notes_on_the_results": {"notes": ["Two bands of one spin meet at the valence top.", "HSE06 puts the valence top at Γ, so the holes' masses may differ from these.", "The gap of these bands, 0.48 eV, is well under HSE06's, 1.45, but HSE06 can overstate the gaps of such compounds, so either may be the nearer.", "The real crystal may be a metal, without these band edges.", "The remaining notes are on the crystal's structure and ground state.", "Without a U, the gap in r²SCAN of a compound with moments on an open d shell can be several times too narrow."]}, "run_times": {"this_property": ["r²SCAN single point with band energies, 5 runs (12 atoms, 256 k-points, spin-polarised): from 11 s (bands at 39 k-points) to 35 s (bands at 320 k-points) on 16 vCPUs (AMD EPYC), summing to 98 s.", "BoltzTraP2, band interpolation and Boltzmann transport (12 atoms, 9 bands, 270 irreducible k-points): 4 s on 4 vCPUs (AMD EPYC).", "Together these used 26 vCPU-minutes."]}}